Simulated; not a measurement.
{"series": "BI3* → BI2* + I*, on the clean faces of conductors", "what_changes": "the face", "about": "These values are gathered from the members' own records, and the series may have further members that aren't given here. A pair of members is compared in the methods that have both. The methods disagree on it if two put it in opposite orders, each by more than any stated margin, and it's otherwise too close to tell if one is within that margin. Signs are counted likewise. A percentage is null where the mean size is within the margin. Agreement between methods doesn't show that they're right.", "quantities": [{"quantity": "the barrier, as the rise from the reactants to the highest of them, the top and the products, in eV", "methods_and_checks": ["Plane-wave PAW DFT. rev-vdW-DF2 made the structures and vibrations, from starts that learned potentials proposed, and r²SCAN+rVV10, optB88-vdW and RPBE are single points on those structures. optB88-vdW is close kin to rev-vdW-DF2, so their agreement shows little, and RPBE has no dispersion, so it binds large fragments too weakly. A star marks what is adsorbed. Each fragment is alone in its cell on a clean face, where a film that grows is crowded and rough. Energies are electronic, with no zero-point energy unless they say so. Against 15 barriers of small molecules on Ru, Rh, Ir and NiAl, derived from measurements (three are those of functionals that match molecular beams, one of them RPBE), the mean absolute error was 0.41 eV (46% of the mean size) in rev-vdW-DF2, 0.50 (55%) in r²SCAN+rVV10, 0.35 (39%) in optB88-vdW and 0.16 (18%) in RPBE. On average rev-vdW-DF2 put the 7 from the gas 0.56 eV (77%) too low, the 5 splittings on the surface 0.29 eV (31%) too low and the 3 recombinations 0.28 eV (22%) too high. In rev-vdW-DF2, 29 differences between them of over 0.2 eV (0.87 on average) were 58% off, and 86% had the right sign. So rev-vdW-DF2 missed our pass mark (0.2 eV and 25%, with differences under 50% off and 85% right in sign). RPBE met it. Trends between faces are barely tested. No measured case had a halogen, a precursor or a large ligand, or was on Mo or a silicide."], "members": [{"member": "Cu(111)", "rev-vdW-DF2": 0.01, "r²SCAN+rVV10": 0.0, "optB88-vdW": 0.0, "RPBE": 0.0}, {"member": "Mo(110)", "note": "On the lowest proposed path DFT found no saddle, and its start relaxed straight to the products. Further bonds part past its top.", "rev-vdW-DF2": 0.02, "r²SCAN+rVV10": 0.0, "optB88-vdW": 0.01, "RPBE": 0.04}, {"member": "Mo(111)", "note": "In DFT a rough band between a minimum of the reactants and one of the products showed no saddle above both, so the top is the highest minimum on it. Further bonds part past its top.", "rev-vdW-DF2": 0.02, "r²SCAN+rVV10": 0.0, "optB88-vdW": 0.02, "RPBE": 0.0}, {"member": "Mo(321)", "note": "The saddle's mode hardly changes the reacting B–I distance, so it's mainly another motion, such as a turn, a slide or an approach to the slab. Further bonds part past its top. ", "r²SCAN+rVV10": 0.23, "optB88-vdW": 0.17, "RPBE": 0.02}]}]}